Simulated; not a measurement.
{"formula": "WP4O12", "space_group": "C2/c", "property": "orbital make-up of the electronic states", "method": {"name": "r²SCAN+U (U = 3 eV on W), with Löwdin's projections of the states", "program": "our DFT code", "known_error": "In our tests on eleven compounds of Cr to Ni, VASP's U, which acts on other orbitals than our DFT code's, gave the d states 1 to 9 points more of the valence edge, in one made the lowest empty state another band's, and moved the d states' centre up by up to 0.4 eV and the anion's p down by up to 0.6 in the five where those were compared, while another choice of orbitals often changes a share by 10 to 60% of itself."}, "notes": ["Our DFT code projects the states on free atoms' orbitals, made orthogonal by Löwdin's method, and our own script averages over energy, so counts and shares are approximate.", "A shell's centre is the mean energy of the middle 80% of its filled states, over all its element's atoms, and its marks are the means around their 10% and 90% points. Its count includes its share of the bonds, so a formally empty shell has one too.", "Energies are from the valence-band top, and states are counted down to −12 eV. A shell may have gaps between its marks, so its centre is a mean and needn't be a level. Weight in a distant band can pull a mark far out, and the centre too.", "The U lowers the filled states of the shell that it acts on and raises the empty ones, so these figures depend on its size.", "The shares of the highest filled and the lowest empty state are means over any states that are degenerate with them. Those within 0.3 eV can differ, since a flatter band nearby can outweigh that state.", "The rest of the states lies in shells that aren't named, such as most elements' outer s, or in no orbital, as between the atoms. Most metals' empty p shells aren't projected on, so their neighbours' counts and shares take in part of that weight.", "These states are calculated without spin–orbit coupling, which would split W 5d.", "The remaining notes are on the crystal's structure and ground state.", "The gap in r²SCAN+U may be too narrow, but a U on Mo or W can also open a gap in a crystal that is really a metal.", "The magnetic orders were compared without spin–orbit coupling, which is strong on W, and can change which is lowest.", "r²SCAN+U can choose the wrong magnetic order, or give one to a crystal that really has none."], "caution": "Some of these results are doubtful; see the notes after them.", "structure": {"cell": {"a": 11.96, "b": 8.332, "c": 9.968, "beta": 118.09}, "sites": [["W", "4c", 0.25, 0.25, 0], ["P", "8f", -0.0128, 0.2385, 0.0251], ["P", "8f", 0.1798, 0.002, 0.6995], ["O", "8f", 0.0379, 0.3806, 0.4108], ["O", "8f", 0.0536, 0.0956, 0.1508], ["O", "8f", 0.0654, 0.245, 0.9394], ["O", "8f", 0.1428, 0.1495, 0.5875], ["O", "8f", 0.2224, 0.0611, 0.8586], ["O", "8f", 0.2255, 0.4023, 0.8216]], "relaxed_in": "r²SCAN+U (U = 3 eV on W)", "starting_structure": "a calculated one from the Materials Project"}, "values": {"filled_shells": {"W 5d": {"electrons_per_atom": 3.5, "centre_eV": -3.81, "lower_mark_eV": -8.3, "upper_mark_eV": 0.0}, "P 3p": {"electrons_per_atom": 1.1, "centre_eV": -7.02, "lower_mark_eV": -10.8, "upper_mark_eV": -2.4}, "O 2p": {"electrons_per_atom": 4.9, "centre_eV": -4.47, "lower_mark_eV": -8.6, "upper_mark_eV": -1.8}}, "shares_within_0.3_eV_of_the_valence_band_top_percent": {"W 5d": 57, "O 2p": 37, "P 3p": 2, "the rest": 4}, "shares_within_0.3_eV_of_the_conduction_band_bottom_percent": {"W 5d": 74, "O 2p": 19, "P 3p": 3, "the rest": 4}, "shares_of_the_highest_filled_state_percent": {"W 5d": 57, "O 2p": 38, "P 3p": 2, "the rest": 4}, "shares_of_the_lowest_empty_state_percent": {"W 5d": 75, "O 2p": 18, "P 3p": 3, "the rest": 4}}, "ground_state": {"method": "r²SCAN+U", "program": "our DFT code", "energy_above_hull_meV_per_atom": 34, "magnetic_order": "antiferromagnetic"}, "notes_on_the_results": {"notes": ["What a shell has below the lowest energy that is counted, as in the 2s bands of N, O and F, is left out, so its count can be short. That limit may run through a band here, so the marks and centres of P 3p may depend on it.", "The remaining notes are on the crystal's structure and ground state.", "Another structure of this formula, one from the Materials Project in space group C2/c too but with its atoms arranged differently, lies 24 meV per atom below the crystal.", "The electrons with a U may settle in several states, and this is the lowest that a search found in this cell."]}, "run_times": {"this_property": ["Our DFT code, r²SCAN+U single point with density of states (34 atoms, 4×4×4 k-mesh, 9×9×9 k-mesh for the density of states, spin-polarised): 5.1 min on 16 vCPUs (AMD EPYC)."]}}